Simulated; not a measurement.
{"formula": "Cs2PbCe2Se6", "space_group": "C2/m", "property": "orbital make-up of the electronic states", "method": {"name": "r²SCAN+rVV10, with Löwdin's projections of the states", "program": "our DFT code", "known_error": "In our tests on 61 crystals, our DFT code and VASP agreed within 0.05 eV on a centre and 1 point on a share nine times in ten, but another choice of orbitals often changes a share by 10 to 60% of itself, and typically moves a centre by 0.1 eV, or by 0.3 for an early metal's d and 0.7 for a metal's p."}, "notes": ["Our DFT code projects the states on free atoms' orbitals, made orthogonal by Löwdin's method, and our own script averages over energy, so counts and shares are approximate.", "A shell's centre is the mean energy of the middle 80% of its filled states, over all its element's atoms, and its marks are the means around their 10% and 90% points. Its count includes its share of the bonds, so a formally empty shell has one too.", "Energies are from the valence-band top, and states are counted down to −12 eV, or −17 for Cs 5p, Pb 6s, Pb 6p, Ce 5d and Se 4p. A shell may have gaps between its marks, so its centre is a mean and needn't be a level. Weight in a distant band can pull a mark far out, and the centre too.", "The shares of the highest filled and the lowest empty state are means over any states that are degenerate with them. Those within 0.3 eV can differ, since a flatter band nearby can outweigh that state.", "The rest of the states lies in shells that aren't named, such as most elements' outer s, or in no orbital, as between the atoms. Most metals' empty p shells aren't projected on, so their neighbours' counts and shares take in part of that weight.", "The empty d shell of Cs isn't projected on, so the other atoms' shares take in part of that weight.", "The d shell of Ce is wide enough to take in part of the neighbours' states, so its weight in the filled states can be too high.", "These states are calculated without spin–orbit coupling, which would split Ce 4f, Cs 5p, Pb 6p and Se 4p.", "The remaining notes are on the crystal's structure and ground state.", "r²SCAN leaves the 4f electron of trivalent Ce at the Fermi level, which can make an insulator a metal. A partly filled 4f shell has several states in r²SCAN, and a calculation can end in one that is up to 0.1 eV per atom above the lowest."], "caution": "The crystal's structure or ground state is in some doubt; see the notes after the results.", "values": {"filled_shells": {"Cs 5p": {"electrons_per_atom": 6.0, "centre_eV": -8.03, "lower_mark_eV": -8.4, "upper_mark_eV": -7.8}, "Pb 6s": {"electrons_per_atom": 1.9, "centre_eV": -6.41, "lower_mark_eV": -8.5, "upper_mark_eV": -0.4}, "Pb 6p": {"electrons_per_atom": 1.6, "centre_eV": null, "lower_mark_eV": null, "upper_mark_eV": -1.3}, "Ce 5d": {"electrons_per_atom": 2.1, "centre_eV": null, "lower_mark_eV": null, "upper_mark_eV": -0.9}, "Ce 4f": {"electrons_per_atom": 1.0, "centre_eV": -0.68, "lower_mark_eV": -1.4, "upper_mark_eV": -0.2}, "Se 4p": {"electrons_per_atom": 4.6, "centre_eV": -1.36, "lower_mark_eV": -2.4, "upper_mark_eV": -0.5}}, "shares_within_0.3_eV_of_the_valence_band_top_percent": {"Se 4p": 63, "Pb 6s": 13, "Ce 4f": 13, "Ce 5d": 9, "the rest": 2}, "shares_within_0.3_eV_of_the_conduction_band_bottom_percent": {"Ce 4f": 97, "Se 4p": 2, "Ce 5d": 1, "the rest": 1}, "shares_of_the_highest_filled_state_percent": {"Se 4p": 59, "Ce 4f": 20, "Pb 6s": 12, "Ce 5d": 6, "the rest": 3}, "shares_of_the_lowest_empty_state_percent": {"Ce 4f": 99}}, "structure": {"cell": {"a": 7.406, "b": 12.883, "c": 8.688, "beta": 105.24}, "sites": [["Cs", "4g", 0, 0.1585, 0], ["Pb", "2c", 0, 0, 0.5], ["Ce", "4h", 0, 0.334, 0.5], ["Se", "4i", 0.2987, 0, 0.3121], ["Se", "8j", 0.2345, 0.1781, 0.686]], "relaxed_in": "r²SCAN+rVV10", "starting_structure": "a calculated one from the Alexandria database"}, "ground_state": {"method": "r²SCAN+rVV10", "program": "our DFT code", "energy_above_hull_meV_per_atom": 36, "magnetic_order": "none"}, "notes_on_the_results": {"notes": ["Part of Pb 6p lies far down, among the s bands, which pull its lower mark down to −10.4 eV, and can pull its centre too, which comes out at −2.91 eV, so neither is given as a value.", "Part of Ce 5d lies far down, among the s bands, which pull its lower mark down to −11.2 eV, and can pull its centre too, which comes out at −2.74 eV, so neither is given as a value.", "The highest energy at which Cs 5p holds most of the states is −7.81 eV, and the next band begins 0.70 eV above that.", "The remaining notes are on the crystal's structure and ground state.", "Spin–orbit coupling narrows the gap in r²SCAN+rVV10 little, if at all. In our tests on such compounds of Pb, Bi or Po, that gap was typically 20 to 30% narrower than HSE06's, which may itself be too wide.", "Its Ce comes out tetravalent, with no moment, which is doubtful in a compound without N, O, F or Cl: in our tests Ce was trivalent in all 30 such compounds that had a gap and a measured structure, though most of their formulas ask for that. So the real crystal, if it exists, may have moments on Ce, and then a narrower gap or none, whatever the method's usual error."]}, "run_times": {"this_property": ["Our DFT code, r²SCAN+rVV10 single point with density of states (11 atoms, 100 k-points, 567-point k-mesh for the density of states): 64 s on 16 vCPUs (Intel Xeon)."]}}